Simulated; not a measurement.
{"material": "amorphous BeGeO₃ on GaN", "family": "amorphous insulators on GaN and silicon carbide", "design": {"channel": "GaN", "host": "Be", "guest": "Ge", "share": 0.5, "nitrogen": 0}, "what": "one periodic stack of amorphous BeGeO₃ and GaN(0001), with two interfaces", "formula": "Be27Ga120Ge27H18N120O90", "method": "Quenched from the melt with the learned potential PET-MAD, and partly relaxed in r²SCAN with the channel's inner planes held. The barriers use this stack's line-up, HSE06 edges for the channel, and dielectric-dependent PBE0 edges for the vibrating glass. The channel is two mirrored halves, whose backs are capped with hydrogen and face each other across a gap.", "check_against_measurements": {"summary": "Barriers for holes were compared with 18 photoemission values from three groups, mostly of simple oxides on GaN. A change of insulator within one group's values was 0.63 eV off, against 1.03 eV for predicting no change, but among the metal oxides alone it was hardly better than predicting no change. Barriers for electrons failed the same check (1.6 eV off, no better than no change), and oxynitrides, the interface's own dipole and the other properties are unchecked.", "properties": {"barrier for holes": {"bar": "missed, with an error in a change of 0.63 eV, where 0.5 was allowed and predicting no change gives 1.03", "least_change_taken_as_resolved": "0.65 eV"}}, "failed": {"barrier for electrons": "an error in a change of 1.63 eV, against a bar of 0.50 and 1.60 for predicting no change"}}, "known_limit": "Against 12 measured cases on GaN and SiC, ten of this method's conduction edges were within about 0.8 eV, as often high as low. MgO's was about 3 eV too low, and that of an oxide of Al and Ti 1.5 eV too high. So a change in the barrier for electrons between insulators was no better than predicting none.", "caveats": ["By our own rule, a cell is partly crystallised if its cations' strongest Bragg peak is over half a perfect crystal's. Glassy ones have 0.15 to 0.4 of it, and some lie between.", "The hybrid's gaps of these glasses can miss those of real films by about 2 eV either way. Silica's is 9.9 eV against a measured 8.9 (Afanas'ev and Stesmans, 2000), and MgO's barriers on GaN are 2.3 eV for holes and 0.1 for electrons, against a measured 1.2 and 2.8 (Supardan and colleagues, 2019)."], "quench_ps": 14.1, "partly_crystallised": false, "strongest_bragg_peak_of_the_cations": 0.185, "barriers_ev": {"electrons": 2.0, "holes": 1.683}, "r2scan_gap_at_one_k_point_ev": 1.918, "largest_force_left_ev_angstrom": 0.274, "structure_from_learned_potential": {"lattice_angstrom": [[9.567, 5.524, 0.0], [-9.567, 5.524, 0.0], [0.0, 0.0, 46.978]], "sites_fractional": [["Ga", 0.003, 0.5123, 0.597], ["Ga", 0.177, 0.8418, 0.5964], ["Ga", 0.9997, 0.0032, 0.5995], ["Ga", 0.1605, 0.3336, 0.5965], ["Ga", 0.3284, 0.6667, 0.5981], ["Ga", 0.3258, 0.1618, 0.5954], ["Ga", 0.4929, 0.4992, 0.5974], ["Ga", 0.6679, 0.8333, 0.598], ["Ga", 0.5065, 0.0082, 0.5959], ["Ga", 0.6689, 0.3454, 0.5962], ["Ga", 0.8343, 0.6733, 0.596], ["Ga", 0.8361, 0.173, 0.5952], ["N", 0.1694, 0.6714, 0.5823], ["N", 0.3416, 0.0041, 0.5811], ["N", 0.161, 0.169, 0.5836], ["N", 0.3282, 0.501, 0.5833], ["N", 0.5, 0.8346, 0.5856], ["N", 0.4953, 0.3321, 0.5843], ["N", 0.6627, 0.6638, 0.5834], ["N", 0.8325, 0.0029, 0.5835], ["N", 0.6708, 0.1772, 0.5834], ["N", 0.8353, 0.5072, 0.5826], ["N", 0.0057, 0.8402, 0.5845], ["N", 0.0006, 0.3427, 0.5835], ["Ga", 0.1673, 0.6672, 0.5417], ["Ga", 0.3342, 0.9999, 0.5409], ["Ga", 0.1651, 0.1664, 0.542], ["Ga", 0.3325, 0.5003, 0.542], ["Ga", 0.4997, 0.8329, 0.5428], ["Ga", 0.4992, 0.333, 0.5422], ["Ga", 0.6659, 0.666, 0.542], ["Ga", 0.8334, 0.9998, 0.5422], ["Ga", 0.667, 0.1681, 0.5417], ["Ga", 0.8341, 0.501, 0.5415], ["Ga", 0.0015, 0.8349, 0.5425], ["Ga", 0.0006, 0.3353, 0.5418], ["N", 0.0, 0.5, 0.5283], ["N", 0.1667, 0.8333, 0.5283], ["N", 0.0, 0.0, 0.5283], ["N", 0.1667, 0.3333, 0.5283], ["N", 0.3333, 0.6667, 0.5283], ["N", 0.3333, 0.1667, 0.5283], ["N", 0.5, 0.5, 0.5283], ["N", 0.6667, 0.8333, 0.5283], ["N", 0.5, 0.0, 0.5283], ["N", 0.6667, 0.3333, 0.5283], ["N", 0.8333, 0.6667, 0.5283], ["N", 0.8333, 0.1667, 0.5283], ["Ga", 0.0, 0.5, 0.4867], ["Ga", 0.1667, 0.8333, 0.4867], ["Ga", 0.0, 0.0, 0.4867], ["Ga", 0.1667, 0.3333, 0.4867], ["Ga", 0.3333, 0.6667, 0.4867], ["Ga", 0.3333, 0.1667, 0.4867], ["Ga", 0.5, 0.5, 0.4867], ["Ga", 0.6667, 0.8333, 0.4867], ["Ga", 0.5, 0.0, 0.4867], ["Ga", 0.6667, 0.3333, 0.4867], ["Ga", 0.8333, 0.6667, 0.4867], ["Ga", 0.8333, 0.1667, 0.4867], ["N", 0.1667, 0.6667, 0.4731], ["N", 0.3333, 1.0, 0.4731], ["N", 0.1667, 0.1667, 0.4731], ["N", 0.3333, 0.5, 0.4731], ["N", 0.5, 0.8333, 0.4731], ["N", 0.5, 0.3333, 0.4731], ["N", 0.6667, 0.6667, 0.4731], ["N", 0.8333, 1.0, 0.4731], ["N", 0.6667, 0.1667, 0.4731], ["N", 0.8333, 0.5, 0.4731], ["N", 0.0, 0.8333, 0.4731], ["N", 1.0, 0.3333, 0.4731], ["Ga", 0.1667, 0.6667, 0.4314], ["Ga", 0.3333, 1.0, 0.4314], ["Ga", 0.1667, 0.1667, 0.4314], ["Ga", 0.3333, 0.5, 0.4314], ["Ga", 0.5, 0.8333, 0.4314], ["Ga", 0.5, 0.3333, 0.4314], ["Ga", 0.6667, 0.6667, 0.4314], ["Ga", 0.8333, 1.0, 0.4314], ["Ga", 0.6667, 0.1667, 0.4314], ["Ga", 0.8333, 0.5, 0.4314], ["Ga", 0.0, 0.8333, 0.4314], ["Ga", 1.0, 0.3333, 0.4314], ["N", 0.0, 0.5, 0.4178], ["N", 0.1667, 0.8333, 0.4178], ["N", 0.0, 0.0, 0.4178], ["N", 0.1667, 0.3333, 0.4178], ["N", 0.3333, 0.6667, 0.4178], ["N", 0.3333, 0.1667, 0.4178], ["N", 0.5, 0.5, 0.4178], ["N", 0.6667, 0.8333, 0.4178], ["N", 0.5, 0.0, 0.4178], ["N", 0.6667, 0.3333, 0.4178], ["N", 0.8333, 0.6667, 0.4178], ["N", 0.8333, 0.1667, 0.4178], ["Ga", 0.0, 0.5, 0.3761], ["Ga", 0.1667, 0.8333, 0.3761], ["Ga", 0.0, 0.0, 0.3761], ["Ga", 0.1667, 0.3333, 0.3761], ["Ga", 0.3333, 0.6667, 0.3761], ["Ga", 0.3333, 0.1667, 0.3761], ["Ga", 0.5, 0.5, 0.3761], ["Ga", 0.6667, 0.8333, 0.3761], ["Ga", 0.5, 0.0, 0.3761], ["Ga", 0.6667, 0.3333, 0.3761], ["Ga", 0.8333, 0.6667, 0.3761], ["Ga", 0.8333, 0.1667, 0.3761], ["N", 0.1667, 0.6667, 0.3625], ["N", 0.3333, 1.0, 0.3625], ["N", 0.1667, 0.1667, 0.3625], ["N", 0.3333, 0.5, 0.3625], ["N", 0.5, 0.8333, 0.3625], ["N", 0.5, 0.3333, 0.3625], ["N", 0.6667, 0.6667, 0.3625], ["N", 0.8333, 1.0, 0.3625], ["N", 0.6667, 0.1667, 0.3625], ["N", 0.8333, 0.5, 0.3625], ["N", 0.0, 0.8333, 0.3625], ["N", 1.0, 0.3333, 0.3625], ["H", 0.3333, 1.0, 0.3408], ["H", 0.1667, 0.1667, 0.3408], ["H", 0.3333, 0.5, 0.3408], ["H", 0.5, 0.8333, 0.3408], ["H", 0.6667, 0.6667, 0.3408], ["H", 0.6667, 0.1667, 0.3408], ["H", 0.8333, 0.5, 0.3408], ["H", 0.0, 0.8333, 0.3408], ["H", 1.0, 0.3333, 0.3408], ["Ga", 0.0101, 0.5035, 0.9997], ["Ga", 0.1654, 0.8305, 0.0004], ["Ga", 0.0029, 0.0007, 0.0006], ["Ga", 0.1701, 0.3328, 0.0024], ["Ga", 0.3439, 0.6658, 0.9982], ["Ga", 0.3308, 0.165, 0.0037], ["Ga", 0.5028, 0.4959, 0.0016], ["Ga", 0.6717, 0.8337, 0.9998], ["Ga", 0.4986, 0.9987, 0.0007], ["Ga", 0.6652, 0.3272, 0.0006], ["Ga", 0.8308, 0.6611, 0.9945], ["Ga", 0.8388, 0.1737, 0.9996], ["N", 0.1762, 0.6674, 0.013], ["N", 0.3297, 0.996, 0.0147], ["N", 0.1665, 0.1663, 0.0158], ["N", 0.3374, 0.499, 0.0141], ["N", 0.5043, 0.8346, 0.0132], ["N", 0.5015, 0.3309, 0.0153], ["N", 0.672, 0.6648, 0.0133], ["N", 0.8354, 0.0041, 0.0127], ["N", 0.6684, 0.1645, 0.0138], ["N", 0.8374, 0.4988, 0.0106], ["N", 0.9936, 0.8266, 0.0123], ["N", 0.0056, 0.338, 0.0146], ["Ga", 0.1687, 0.6667, 0.0548], ["Ga", 0.3327, 0.9988, 0.0558], ["Ga", 0.1663, 0.1665, 0.0564], ["Ga", 0.3341, 0.5005, 0.0554], ["Ga", 0.5005, 0.8332, 0.0548], ["Ga", 0.5004, 0.3335, 0.0562], ["Ga", 0.6686, 0.6668, 0.0547], ["Ga", 0.8334, 0.0007, 0.0547], ["Ga", 0.667, 0.1663, 0.0552], ["Ga", 0.8343, 0.501, 0.0541], ["Ga", 0.998, 0.8315, 0.0544], ["Ga", 0.0005, 0.3341, 0.0557], ["N", 0.0, 0.5, 0.0689], ["N", 0.1667, 0.8333, 0.0689], ["N", 0.0, 0.0, 0.0689], ["N", 0.1667, 0.3333, 0.0689], ["N", 0.3333, 0.6667, 0.0689], ["N", 0.3333, 0.1667, 0.0689], ["N", 0.5, 0.5, 0.0689], ["N", 0.6667, 0.8333, 0.0689], ["N", 0.5, 0.0, 0.0689], ["N", 0.6667, 0.3333, 0.0689], ["N", 0.8333, 0.6667, 0.0689], ["N", 0.8333, 0.1667, 0.0689], ["Ga", 0.0, 0.5, 0.1106], ["Ga", 0.1667, 0.8333, 0.1106], ["Ga", 0.0, 0.0, 0.1106], ["Ga", 0.1667, 0.3333, 0.1106], ["Ga", 0.3333, 0.6667, 0.1106], ["Ga", 0.3333, 0.1667, 0.1106], ["Ga", 0.5, 0.5, 0.1106], ["Ga", 0.6667, 0.8333, 0.1106], ["Ga", 0.5, 0.0, 0.1106], ["Ga", 0.6667, 0.3333, 0.1106], ["Ga", 0.8333, 0.6667, 0.1106], ["Ga", 0.8333, 0.1667, 0.1106], ["N", 0.1667, 0.6667, 0.1242], ["N", 0.3333, 1.0, 0.1242], ["N", 0.1667, 0.1667, 0.1242], ["N", 0.3333, 0.5, 0.1242], ["N", 0.5, 0.8333, 0.1242], ["N", 0.5, 0.3333, 0.1242], ["N", 0.6667, 0.6667, 0.1242], ["N", 0.8333, 1.0, 0.1242], ["N", 0.6667, 0.1667, 0.1242], ["N", 0.8333, 0.5, 0.1242], ["N", 0.0, 0.8333, 0.1242], ["N", 1.0, 0.3333, 0.1242], ["Ga", 0.1667, 0.6667, 0.1659], ["Ga", 0.3333, 1.0, 0.1659], ["Ga", 0.1667, 0.1667, 0.1659], ["Ga", 0.3333, 0.5, 0.1659], ["Ga", 0.5, 0.8333, 0.1659], ["Ga", 0.5, 0.3333, 0.1659], ["Ga", 0.6667, 0.6667, 0.1659], ["Ga", 0.8333, 1.0, 0.1659], ["Ga", 0.6667, 0.1667, 0.1659], ["Ga", 0.8333, 0.5, 0.1659], ["Ga", 0.0, 0.8333, 0.1659], ["Ga", 1.0, 0.3333, 0.1659], ["N", 0.0, 0.5, 0.1795], ["N", 0.1667, 0.8333, 0.1795], ["N", 0.0, 0.0, 0.1795], ["N", 0.1667, 0.3333, 0.1795], ["N", 0.3333, 0.6667, 0.1795], ["N", 0.3333, 0.1667, 0.1795], ["N", 0.5, 0.5, 0.1795], ["N", 0.6667, 0.8333, 0.1795], ["N", 0.5, 0.0, 0.1795], ["N", 0.6667, 0.3333, 0.1795], ["N", 0.8333, 0.6667, 0.1795], ["N", 0.8333, 0.1667, 0.1795], ["Ga", 0.0, 0.5, 0.2211], ["Ga", 0.1667, 0.8333, 0.2211], ["Ga", 0.0, 0.0, 0.2211], ["Ga", 0.1667, 0.3333, 0.2211], ["Ga", 0.3333, 0.6667, 0.2211], ["Ga", 0.3333, 0.1667, 0.2211], ["Ga", 0.5, 0.5, 0.2211], ["Ga", 0.6667, 0.8333, 0.2211], ["Ga", 0.5, 0.0, 0.2211], ["Ga", 0.6667, 0.3333, 0.2211], ["Ga", 0.8333, 0.6667, 0.2211], ["Ga", 0.8333, 0.1667, 0.2211], ["N", 0.1667, 0.6667, 0.2348], ["N", 0.3333, 1.0, 0.2348], ["N", 0.1667, 0.1667, 0.2348], ["N", 0.3333, 0.5, 0.2348], ["N", 0.5, 0.8333, 0.2348], ["N", 0.5, 0.3333, 0.2348], ["N", 0.6667, 0.6667, 0.2348], ["N", 0.8333, 1.0, 0.2348], ["N", 0.6667, 0.1667, 0.2348], ["N", 0.8333, 0.5, 0.2348], ["N", 0.0, 0.8333, 0.2348], ["N", 1.0, 0.3333, 0.2348], ["H", 0.3333, 1.0, 0.2565], ["H", 0.1667, 0.1667, 0.2565], ["H", 0.3333, 0.5, 0.2565], ["H", 0.5, 0.8333, 0.2565], ["H", 0.6667, 0.6667, 0.2565], ["H", 0.6667, 0.1667, 0.2565], ["H", 0.8333, 0.5, 0.2565], ["H", 0.0, 0.8333, 0.2565], ["H", 1.0, 0.3333, 0.2565], ["O", 0.9233, 0.8418, 0.9221], ["O", 0.7286, 0.6931, 0.8349], ["Ge", 0.6602, 0.009, 0.8035], ["O", 0.2765, 0.6087, 0.6374], ["O", 0.021, 0.4444, 0.8094], ["O", 0.1947, 0.2589, 0.7376], ["Be", 0.1588, 0.7512, 0.7491], ["Be", 0.264, 0.4235, 0.7431], ["Ge", 0.752, 0.9937, 0.8976], ["O", 0.3806, 0.6576, 0.9598], ["O", 0.963, 0.9593, 0.7304], ["O", 0.7621, 0.1576, 0.7819], ["O", 0.9381, 0.8065, 0.6849], ["Be", 0.9939, 0.6931, 0.7986], ["Ge", 0.3972, 0.3949, 0.8432], ["O", 0.5222, 0.503, 0.962], ["O", 0.3952, 0.1976, 0.7217], ["Be", 0.8157, 0.6496, 0.8516], ["O", 0.9893, 0.6175, 0.9133], ["Be", 0.9901, 0.013, 0.8019], ["O", 0.6391, 0.1141, 0.8314], ["O", 0.5843, 0.8822, 0.9077], ["Be", 0.4494, 0.4667, 0.7012], ["O", 0.9789, 0.3595, 0.6807], ["O", 0.1188, 0.7909, 0.9629], ["Be", 0.3207, 0.8401, 0.6974], ["O", 0.4362, 0.4789, 0.7362], ["O", 0.0304, 0.7066, 0.7309], ["Ge", 0.4633, 0.1541, 0.9492], ["O", 0.2794, 0.7954, 0.9163], ["Ge", 0.2966, 0.594, 0.8479], ["O", 0.8035, 0.9157, 0.8717], ["O", 0.6722, 0.8065, 0.636], ["O", 0.3689, 0.0288, 0.8125], ["Ge", 0.4832, 0.8981, 0.7477], ["O", 0.314, 0.6377, 0.8114], ["Be", 0.6848, 0.1466, 0.6537], ["O", 0.6723, 0.8898, 0.8233], ["Be", 0.8666, 0.5607, 0.6459], ["O", 0.4761, 0.0159, 0.9627], ["Ge", 0.8354, 0.8227, 0.7669], ["O", 0.7707, 0.1547, 0.8848], ["Be", 0.1588, 0.0938, 0.8925], ["O", 0.8374, 0.2033, 0.6343], ["Be", 0.1703, 0.675, 0.6479], ["O", 0.0627, 0.1336, 0.8752], ["Ge", 0.3, 0.136, 0.8021], ["O", 0.4329, 0.4569, 0.6347], ["O", 0.8939, 0.0633, 0.9218], ["Ge", 0.5322, 0.6602, 0.9475], ["Be", 0.0451, 0.1833, 0.9053], ["O", 0.3226, 0.4643, 0.6876], ["O", 0.8735, 0.5385, 0.6821], ["O", 0.4356, 0.1238, 0.9126], ["O", 0.6977, 0.4295, 0.6338], ["O", 0.7776, 0.3263, 0.7293], ["Ge", 0.5618, 0.6497, 0.7485], ["O", 0.8627, 0.2473, 0.963], ["Ge", 0.0154, 0.7054, 0.6952], ["Be", 0.9553, 0.0093, 0.8599], ["Be", 0.9056, 0.2976, 0.8878], ["O", 0.18, 0.9708, 0.8869], ["Be", 0.538, 0.3104, 0.8897], ["O", 0.1744, 0.1802, 0.9191], ["O", 0.4015, 0.9439, 0.8667], ["O", 0.4666, 0.8525, 0.6873], ["Be", 0.8552, 0.84, 0.7098], ["O", 0.3388, 0.2175, 0.8357], ["Ge", 0.9639, 0.2126, 0.6614], ["Ge", 0.1695, 0.5602, 0.789], ["Ge", 0.4722, 0.0855, 0.8435], ["O", 0.2017, 0.4961, 0.7587], ["Be", 0.4665, 0.1687, 0.7472], ["Be", 0.7764, 0.8562, 0.838], ["Ge", 0.8386, 0.3683, 0.6946], ["O", 0.1227, 0.6908, 0.781], ["O", 0.4709, 0.7313, 0.7384], ["O", 0.7499, 0.8496, 0.6872], ["Be", 0.7173, 0.2181, 0.8596], ["O", 0.1472, 0.5975, 0.8605], ["O", 0.648, 0.6913, 0.7814], ["Ge", 0.2982, 0.4694, 0.6518], ["O", 0.0251, 0.3282, 0.9095], ["Be", 0.5991, 0.5297, 0.8956], ["Ge", 0.6416, 0.9249, 0.6928], ["Ge", 0.0226, 0.1361, 0.7242], ["Ge", 0.315, 0.9485, 0.8974], ["O", 0.6074, 0.4145, 0.9153], ["Be", 0.521, 0.74, 0.8929], ["O", 0.6827, 0.2717, 0.674], ["O", 0.1692, 0.7146, 0.6813], ["O", 0.9441, 0.9524, 0.8308], ["O", 0.4003, 0.2215, 0.771], ["Ge", 0.0251, 0.3418, 0.9469], ["O", 0.0776, 0.522, 0.958], ["O", 0.5804, 0.2358, 0.8653], ["O", 0.2536, 0.4171, 0.85], ["O", 0.7454, 0.085, 0.6765], ["O", 0.1546, 0.3131, 0.9626], ["O", 0.8496, 0.6942, 0.636], ["Ge", 0.9916, 0.5086, 0.8414], ["O", 0.68, 0.8087, 0.9613], ["O", 0.9251, 0.2109, 0.7342], ["Be", 0.6153, 0.6265, 0.8127], ["O", 0.7726, 0.619, 0.8849], ["O", 0.8681, 0.9799, 0.7801], ["Ge", 0.8284, 0.8323, 0.6528], ["O", 0.872, 0.3684, 0.8621], ["O", 0.9308, 0.6242, 0.8311], ["O", 0.6702, 0.976, 0.7305], ["O", 0.2528, 0.8316, 0.6321], ["O", 0.5262, 0.0605, 0.6358], ["O", 0.4255, 0.2128, 0.6643], ["O", 0.3205, 0.9804, 0.6847], ["O", 0.5494, 0.0934, 0.744], ["O", 0.1376, 0.0809, 0.7894], ["Ge", 0.5867, 0.3649, 0.6643], ["O", 0.0351, 0.1453, 0.6861], ["Ge", 0.8638, 0.67, 0.9184], ["Be", 0.3222, 0.2395, 0.744], ["O", 0.5047, 0.9021, 0.7841], ["O", 0.0351, 0.0343, 0.9631], ["Be", 0.3771, 0.1344, 0.6932], ["O", 0.1325, 0.3194, 0.6383], ["O", 0.4924, 0.4137, 0.874], ["O", 0.9333, 0.7613, 0.7817], ["O", 0.4838, 0.4864, 0.8134], ["O", 0.0093, 0.5745, 0.6341], ["O", 0.2472, 0.0625, 0.6283], ["Be", 0.1763, 0.1674, 0.951], ["Be", 0.6314, 0.4524, 0.9472], ["O", 0.5825, 0.4772, 0.6888], ["O", 0.7421, 0.7319, 0.7342], ["O", 0.4475, 0.6949, 0.8652], ["O", 0.3095, 0.84, 0.7339], ["Be", 0.9347, 0.9638, 0.9378], ["O", 0.6117, 0.31, 0.9623], ["O", 0.5474, 0.6322, 0.9111], ["Ge", 0.3476, 0.0086, 0.6476], ["Ge", 0.752, 0.1638, 0.7449], ["Ge", 0.1303, 0.6886, 0.9369], ["O", 0.9542, 0.9961, 0.6381], ["O", 0.3207, 0.1683, 0.9639], ["O", 0.7881, 0.5945, 0.9539]]}, "structure_after_r2scan": {"lattice_angstrom": [[9.567, 5.524, 0.0], [-9.567, 5.524, 0.0], [0.0, 0.0, 46.978]], "sites_fractional": [["Ga", 0.0005, 0.5107, 0.5971], ["Ga", 0.1743, 0.84, 0.5965], ["Ga", 0.9971, 0.9991, 0.6], ["Ga", 0.1598, 0.3334, 0.5958], ["Ga", 0.3272, 0.6666, 0.598], ["Ga", 0.3234, 0.1599, 0.5955], ["Ga", 0.4928, 0.4985, 0.5972], ["Ga", 0.667, 0.832, 0.5987], ["Ga", 0.5048, 0.0067, 0.5959], ["Ga", 0.6667, 0.3436, 0.5963], ["Ga", 0.8325, 0.6717, 0.5966], ["Ga", 0.8341, 0.1707, 0.5957], ["N", 0.1675, 0.6699, 0.5823], ["N", 0.3397, 0.0022, 0.5811], ["N", 0.1587, 0.167, 0.5838], ["N", 0.3277, 0.5009, 0.5833], ["N", 0.4992, 0.8337, 0.5857], ["N", 0.4932, 0.3304, 0.5842], ["N", 0.662, 0.6633, 0.5835], ["N", 0.8308, 0.0015, 0.5838], ["N", 0.6696, 0.1758, 0.5836], ["N", 0.8331, 0.5058, 0.5827], ["N", 0.0036, 0.8376, 0.5844], ["N", 0.9981, 0.3407, 0.5836], ["Ga", 0.1671, 0.6671, 0.5417], ["Ga", 0.334, 0.9997, 0.5409], ["Ga", 0.1646, 0.166, 0.5421], ["Ga", 0.3326, 0.5005, 0.5419], ["Ga", 0.4998, 0.8328, 0.5429], ["Ga", 0.499, 0.3328, 0.5422], ["Ga", 0.6661, 0.6662, 0.5422], ["Ga", 0.8332, 0.9996, 0.5424], ["Ga", 0.6671, 0.1681, 0.5418], ["Ga", 0.8339, 0.5012, 0.5417], ["Ga", 0.001, 0.8345, 0.5425], ["Ga", 0.9999, 0.335, 0.5419], ["N", 0.0, 0.5, 0.5283], ["N", 0.1667, 0.8333, 0.5283], ["N", 0.0, 0.0, 0.5283], ["N", 0.1667, 0.3333, 0.5283], ["N", 0.3333, 0.6667, 0.5283], ["N", 0.3333, 0.1667, 0.5283], ["N", 0.5, 0.5, 0.5283], ["N", 0.6667, 0.8333, 0.5283], ["N", 0.5, 0.0, 0.5283], ["N", 0.6667, 0.3333, 0.5283], ["N", 0.8333, 0.6667, 0.5283], ["N", 0.8333, 0.1667, 0.5283], ["Ga", 0.0, 0.5, 0.4867], ["Ga", 0.1667, 0.8333, 0.4867], ["Ga", 0.0, 0.0, 0.4867], ["Ga", 0.1667, 0.3333, 0.4867], ["Ga", 0.3333, 0.6667, 0.4867], ["Ga", 0.3333, 0.1667, 0.4867], ["Ga", 0.5, 0.5, 0.4867], ["Ga", 0.6667, 0.8333, 0.4867], ["Ga", 0.5, 0.0, 0.4867], ["Ga", 0.6667, 0.3333, 0.4867], ["Ga", 0.8333, 0.6667, 0.4867], ["Ga", 0.8333, 0.1667, 0.4867], ["N", 0.1667, 0.6667, 0.4731], ["N", 0.3333, 1.0, 0.4731], ["N", 0.1667, 0.1667, 0.4731], ["N", 0.3333, 0.5, 0.4731], ["N", 0.5, 0.8333, 0.4731], ["N", 0.5, 0.3333, 0.4731], ["N", 0.6667, 0.6667, 0.4731], ["N", 0.8333, 1.0, 0.4731], ["N", 0.6667, 0.1667, 0.4731], ["N", 0.8333, 0.5, 0.4731], ["N", 0.0, 0.8333, 0.4731], ["N", 1.0, 0.3333, 0.4731], ["Ga", 0.1667, 0.6667, 0.4314], ["Ga", 0.3333, 1.0, 0.4314], ["Ga", 0.1667, 0.1667, 0.4314], ["Ga", 0.3333, 0.5, 0.4314], ["Ga", 0.5, 0.8333, 0.4314], ["Ga", 0.5, 0.3333, 0.4314], ["Ga", 0.6667, 0.6667, 0.4314], ["Ga", 0.8333, 1.0, 0.4314], ["Ga", 0.6667, 0.1667, 0.4314], ["Ga", 0.8333, 0.5, 0.4314], ["Ga", 0.0, 0.8333, 0.4314], ["Ga", 1.0, 0.3333, 0.4314], ["N", 0.0, 0.5, 0.4178], ["N", 0.1667, 0.8333, 0.4178], ["N", 0.0, 0.0, 0.4178], ["N", 0.1667, 0.3333, 0.4178], ["N", 0.3333, 0.6667, 0.4178], ["N", 0.3333, 0.1667, 0.4178], ["N", 0.5, 0.5, 0.4178], ["N", 0.6667, 0.8333, 0.4178], ["N", 0.5, 0.0, 0.4178], ["N", 0.6667, 0.3333, 0.4178], ["N", 0.8333, 0.6667, 0.4178], ["N", 0.8333, 0.1667, 0.4178], ["Ga", 0.0, 0.5, 0.3761], ["Ga", 0.1667, 0.8333, 0.3761], ["Ga", 0.0, 0.0, 0.3761], ["Ga", 0.1667, 0.3333, 0.3761], ["Ga", 0.3333, 0.6667, 0.3761], ["Ga", 0.3333, 0.1667, 0.3761], ["Ga", 0.5, 0.5, 0.3761], ["Ga", 0.6667, 0.8333, 0.3761], ["Ga", 0.5, 0.0, 0.3761], ["Ga", 0.6667, 0.3333, 0.3761], ["Ga", 0.8333, 0.6667, 0.3761], ["Ga", 0.8333, 0.1667, 0.3761], ["N", 0.1667, 0.6667, 0.3625], ["N", 0.3333, 1.0, 0.3625], ["N", 0.1667, 0.1667, 0.3625], ["N", 0.3333, 0.5, 0.3625], ["N", 0.5, 0.8333, 0.3625], ["N", 0.5, 0.3333, 0.3625], ["N", 0.6667, 0.6667, 0.3625], ["N", 0.8333, 1.0, 0.3625], ["N", 0.6667, 0.1667, 0.3625], ["N", 0.8333, 0.5, 0.3625], ["N", 0.0, 0.8333, 0.3625], ["N", 1.0, 0.3333, 0.3625], ["H", 0.3333, 1.0, 0.3408], ["H", 0.1667, 0.1667, 0.3408], ["H", 0.3333, 0.5, 0.3408], ["H", 0.5, 0.8333, 0.3408], ["H", 0.6667, 0.6667, 0.3408], ["H", 0.6667, 0.1667, 0.3408], ["H", 0.8333, 0.5, 0.3408], ["H", 0.0, 0.8333, 0.3408], ["H", 1.0, 0.3333, 0.3408], ["Ga", 0.0089, 0.5031, 0.9995], ["Ga", 0.163, 0.8294, 0.0002], ["Ga", 0.0019, 0.9996, 0.0007], ["Ga", 0.17, 0.3319, 0.0026], ["Ga", 0.3408, 0.6653, 0.9989], ["Ga", 0.3308, 0.1643, 0.0036], ["Ga", 0.5012, 0.4954, 0.0024], ["Ga", 0.6695, 0.8316, 0.9997], ["Ga", 0.4976, 0.9978, 0.0002], ["Ga", 0.6646, 0.3264, 0.001], ["Ga", 0.8284, 0.6597, 0.9951], ["Ga", 0.8378, 0.1728, 0.9996], ["N", 0.174, 0.6669, 0.0132], ["N", 0.3286, 0.9949, 0.0145], ["N", 0.1662, 0.1652, 0.0158], ["N", 0.336, 0.4987, 0.0145], ["N", 0.5032, 0.8342, 0.0132], ["N", 0.5007, 0.33, 0.0155], ["N", 0.6707, 0.664, 0.0138], ["N", 0.8342, 0.0026, 0.0126], ["N", 0.6676, 0.1634, 0.0138], ["N", 0.8365, 0.498, 0.0109], ["N", 0.9924, 0.8259, 0.0126], ["N", 0.0052, 0.3377, 0.0145], ["Ga", 0.1683, 0.6667, 0.0549], ["Ga", 0.3325, 0.9986, 0.0556], ["Ga", 0.1663, 0.1664, 0.0564], ["Ga", 0.3337, 0.5004, 0.0556], ["Ga", 0.5004, 0.8335, 0.0548], ["Ga", 0.5002, 0.3333, 0.0563], ["Ga", 0.6686, 0.6669, 0.055], ["Ga", 0.8331, 0.0005, 0.0546], ["Ga", 0.6668, 0.1659, 0.0552], ["Ga", 0.8342, 0.501, 0.0542], ["Ga", 0.9979, 0.8315, 0.0544], ["Ga", 0.0004, 0.3342, 0.0556], ["N", 0.0, 0.5, 0.0689], ["N", 0.1667, 0.8333, 0.0689], ["N", 0.0, 0.0, 0.0689], ["N", 0.1667, 0.3333, 0.0689], ["N", 0.3333, 0.6667, 0.0689], ["N", 0.3333, 0.1667, 0.0689], ["N", 0.5, 0.5, 0.0689], ["N", 0.6667, 0.8333, 0.0689], ["N", 0.5, 0.0, 0.0689], ["N", 0.6667, 0.3333, 0.0689], ["N", 0.8333, 0.6667, 0.0689], ["N", 0.8333, 0.1667, 0.0689], ["Ga", 0.0, 0.5, 0.1106], ["Ga", 0.1667, 0.8333, 0.1106], ["Ga", 0.0, 0.0, 0.1106], ["Ga", 0.1667, 0.3333, 0.1106], ["Ga", 0.3333, 0.6667, 0.1106], ["Ga", 0.3333, 0.1667, 0.1106], ["Ga", 0.5, 0.5, 0.1106], ["Ga", 0.6667, 0.8333, 0.1106], ["Ga", 0.5, 0.0, 0.1106], ["Ga", 0.6667, 0.3333, 0.1106], ["Ga", 0.8333, 0.6667, 0.1106], ["Ga", 0.8333, 0.1667, 0.1106], ["N", 0.1667, 0.6667, 0.1242], ["N", 0.3333, 1.0, 0.1242], ["N", 0.1667, 0.1667, 0.1242], ["N", 0.3333, 0.5, 0.1242], ["N", 0.5, 0.8333, 0.1242], ["N", 0.5, 0.3333, 0.1242], ["N", 0.6667, 0.6667, 0.1242], ["N", 0.8333, 1.0, 0.1242], ["N", 0.6667, 0.1667, 0.1242], ["N", 0.8333, 0.5, 0.1242], ["N", 0.0, 0.8333, 0.1242], ["N", 1.0, 0.3333, 0.1242], ["Ga", 0.1667, 0.6667, 0.1659], ["Ga", 0.3333, 1.0, 0.1659], ["Ga", 0.1667, 0.1667, 0.1659], ["Ga", 0.3333, 0.5, 0.1659], ["Ga", 0.5, 0.8333, 0.1659], ["Ga", 0.5, 0.3333, 0.1659], ["Ga", 0.6667, 0.6667, 0.1659], ["Ga", 0.8333, 1.0, 0.1659], ["Ga", 0.6667, 0.1667, 0.1659], ["Ga", 0.8333, 0.5, 0.1659], ["Ga", 0.0, 0.8333, 0.1659], ["Ga", 1.0, 0.3333, 0.1659], ["N", 0.0, 0.5, 0.1795], ["N", 0.1667, 0.8333, 0.1795], ["N", 0.0, 0.0, 0.1795], ["N", 0.1667, 0.3333, 0.1795], ["N", 0.3333, 0.6667, 0.1795], ["N", 0.3333, 0.1667, 0.1795], ["N", 0.5, 0.5, 0.1795], ["N", 0.6667, 0.8333, 0.1795], ["N", 0.5, 0.0, 0.1795], ["N", 0.6667, 0.3333, 0.1795], ["N", 0.8333, 0.6667, 0.1795], ["N", 0.8333, 0.1667, 0.1795], ["Ga", 0.0, 0.5, 0.2211], ["Ga", 0.1667, 0.8333, 0.2211], ["Ga", 0.0, 0.0, 0.2211], ["Ga", 0.1667, 0.3333, 0.2211], ["Ga", 0.3333, 0.6667, 0.2211], ["Ga", 0.3333, 0.1667, 0.2211], ["Ga", 0.5, 0.5, 0.2211], ["Ga", 0.6667, 0.8333, 0.2211], ["Ga", 0.5, 0.0, 0.2211], ["Ga", 0.6667, 0.3333, 0.2211], ["Ga", 0.8333, 0.6667, 0.2211], ["Ga", 0.8333, 0.1667, 0.2211], ["N", 0.1667, 0.6667, 0.2348], ["N", 0.3333, 1.0, 0.2348], ["N", 0.1667, 0.1667, 0.2348], ["N", 0.3333, 0.5, 0.2348], ["N", 0.5, 0.8333, 0.2348], ["N", 0.5, 0.3333, 0.2348], ["N", 0.6667, 0.6667, 0.2348], ["N", 0.8333, 1.0, 0.2348], ["N", 0.6667, 0.1667, 0.2348], ["N", 0.8333, 0.5, 0.2348], ["N", 0.0, 0.8333, 0.2348], ["N", 1.0, 0.3333, 0.2348], ["H", 0.3333, 1.0, 0.2565], ["H", 0.1667, 0.1667, 0.2565], ["H", 0.3333, 0.5, 0.2565], ["H", 0.5, 0.8333, 0.2565], ["H", 0.6667, 0.6667, 0.2565], ["H", 0.6667, 0.1667, 0.2565], ["H", 0.8333, 0.5, 0.2565], ["H", 0.0, 0.8333, 0.2565], ["H", 1.0, 0.3333, 0.2565], ["O", 0.9182, 0.8378, 0.921], ["O", 0.7028, 0.6823, 0.8372], ["Ge", 0.6644, 0.0147, 0.8037], ["O", 0.2764, 0.6113, 0.6374], ["O", 0.0149, 0.495, 0.8099], ["O", 0.1748, 0.2443, 0.7363], ["Be", 0.1622, 0.757, 0.7466], ["Be", 0.2597, 0.4053, 0.7452], ["Ge", 0.7532, 0.998, 0.8977], ["O", 0.3708, 0.6549, 0.9605], ["O", 0.9416, 0.9665, 0.7293], ["O", 0.7678, 0.1561, 0.7806], ["O", 0.9262, 0.8072, 0.6857], ["Be", 0.9731, 0.5814, 0.7876], ["Ge", 0.356, 0.3689, 0.8457], ["O", 0.5128, 0.4983, 0.963], ["O", 0.375, 0.1814, 0.7219], ["Be", 0.7865, 0.6402, 0.8564], ["O", 0.976, 0.612, 0.9135], ["Be", 0.0107, 0.9048, 0.8073], ["O", 0.6655, 0.1046, 0.8365], ["O", 0.59, 0.8799, 0.9093], ["Be", 0.4398, 0.46, 0.7016], ["O", 0.9753, 0.369, 0.6802], ["O", 0.1087, 0.7833, 0.9631], ["Be", 0.3184, 0.8318, 0.6975], ["O", 0.424, 0.4757, 0.7356], ["O", 0.0314, 0.7319, 0.7306], ["Ge", 0.4636, 0.1545, 0.9487], ["O", 0.2723, 0.7916, 0.9164], ["Ge", 0.2976, 0.6043, 0.8508], ["O", 0.791, 0.9393, 0.8664], ["O", 0.6677, 0.8019, 0.6366], ["O", 0.4566, 0.1335, 0.8156], ["Ge", 0.4783, 0.8992, 0.7513], ["O", 0.3173, 0.6455, 0.814], ["Be", 0.6746, 0.1405, 0.6547], ["O", 0.7074, 0.892, 0.8099], ["Be", 0.8616, 0.5581, 0.6462], ["O", 0.4747, 0.0152, 0.9623], ["Ge", 0.8075, 0.6915, 0.7697], ["O", 0.7772, 0.1672, 0.8904], ["Be", 0.1535, 0.0858, 0.8915], ["O", 0.833, 0.1978, 0.6351], ["Be", 0.1638, 0.6722, 0.6483], ["O", 0.0573, 0.128, 0.8752], ["Ge", 0.2942, 0.1122, 0.806], ["O", 0.4335, 0.4574, 0.6346], ["O", 0.896, 0.0597, 0.9216], ["Ge", 0.5195, 0.6535, 0.9481], ["Be", 0.0465, 0.1782, 0.9057], ["O", 0.3152, 0.4593, 0.6871], ["O", 0.8671, 0.5406, 0.6825], ["O", 0.4315, 0.1194, 0.912], ["O", 0.6911, 0.4258, 0.6337], ["O", 0.767, 0.3313, 0.7293], ["Ge", 0.5523, 0.6387, 0.7502], ["O", 0.8636, 0.2428, 0.9629], ["Ge", 0.0082, 0.7098, 0.695], ["Be", 0.95, 0.0086, 0.8582], ["Be", 0.9218, 0.3014, 0.8898], ["O", 0.1773, 0.9654, 0.8851], ["Be", 0.5235, 0.2913, 0.8921], ["O", 0.1728, 0.169, 0.9189], ["O", 0.4036, 0.9446, 0.8662], ["O", 0.4475, 0.8166, 0.688], ["Be", 0.8379, 0.8352, 0.7129], ["O", 0.2552, 0.1986, 0.8323], ["Ge", 0.9722, 0.2328, 0.6598], ["Ge", 0.1834, 0.561, 0.7903], ["Ge", 0.5062, 0.0959, 0.8471], ["O", 0.1929, 0.4531, 0.7663], ["Be", 0.4457, 0.1607, 0.7487], ["Be", 0.7753, 0.8496, 0.8343], ["Ge", 0.8316, 0.3697, 0.695], ["O", 0.1252, 0.6678, 0.7737], ["O", 0.46, 0.7249, 0.7497], ["O", 0.7312, 0.8359, 0.689], ["Be", 0.741, 0.2314, 0.8637], ["O", 0.1554, 0.6225, 0.8625], ["O", 0.6273, 0.6266, 0.7824], ["Ge", 0.3019, 0.475, 0.6515], ["O", 0.0401, 0.3298, 0.9107], ["Be", 0.5651, 0.5064, 0.8976], ["Ge", 0.6234, 0.9121, 0.6932], ["Ge", 0.0037, 0.1357, 0.721], ["Ge", 0.3098, 0.9429, 0.8966], ["O", 0.5792, 0.397, 0.9176], ["Be", 0.5201, 0.74, 0.8937], ["O", 0.6785, 0.2721, 0.6738], ["O", 0.1593, 0.7107, 0.6818], ["O", 0.9445, 0.9226, 0.8334], ["O", 0.3479, 0.1828, 0.7709], ["Ge", 0.0274, 0.3396, 0.9476], ["O", 0.0722, 0.5187, 0.9578], ["O", 0.6022, 0.2448, 0.8688], ["O", 0.2374, 0.425, 0.8554], ["O", 0.7186, 0.0724, 0.6777], ["O", 0.156, 0.3096, 0.9631], ["O", 0.8452, 0.6898, 0.6366], ["Ge", 0.9904, 0.5328, 0.847], ["O", 0.671, 0.7995, 0.9615], ["O", 0.905, 0.2107, 0.7303], ["Be", 0.5907, 0.5975, 0.8158], ["O", 0.7382, 0.6068, 0.889], ["O", 0.9197, 0.8515, 0.7807], ["Ge", 0.8225, 0.8274, 0.6544], ["O", 0.8963, 0.368, 0.8632], ["O", 0.9011, 0.6186, 0.843], ["O", 0.6475, 0.9684, 0.7312], ["O", 0.2461, 0.8279, 0.6324], ["O", 0.5221, 0.0577, 0.6355], ["O", 0.4199, 0.2062, 0.6645], ["O", 0.3259, 0.9747, 0.6846], ["O", 0.5423, 0.0999, 0.7465], ["O", 0.1639, 0.9457, 0.8019], ["Ge", 0.5789, 0.3612, 0.6641], ["O", 0.0289, 0.1518, 0.6834], ["Ge", 0.8488, 0.6636, 0.9194], ["Be", 0.2771, 0.1934, 0.7431], ["O", 0.4938, 0.9245, 0.7883], ["O", 0.0352, 0.0286, 0.9631], ["Be", 0.373, 0.1264, 0.6933], ["O", 0.1332, 0.3274, 0.6374], ["O", 0.4576, 0.3777, 0.8755], ["O", 0.8359, 0.5563, 0.7771], ["O", 0.4532, 0.467, 0.8177], ["O", 0.0043, 0.57, 0.6344], ["O", 0.2438, 0.0592, 0.6282], ["Be", 0.1767, 0.1612, 0.9508], ["Be", 0.6195, 0.4467, 0.9485], ["O", 0.5725, 0.4689, 0.6892], ["O", 0.7281, 0.7015, 0.7351], ["O", 0.4552, 0.7118, 0.865], ["O", 0.3133, 0.8427, 0.7336], ["Be", 0.9371, 0.9615, 0.9374], ["O", 0.6109, 0.3083, 0.9629], ["O", 0.5181, 0.6161, 0.9117], ["Ge", 0.3443, 0.0052, 0.6475], ["Ge", 0.7369, 0.1654, 0.7443], ["Ge", 0.1202, 0.6837, 0.9365], ["O", 0.9496, 0.9847, 0.6379], ["O", 0.3205, 0.1663, 0.9638], ["O", 0.7775, 0.59, 0.9546]]}, "definitions": "The barrier for holes is the channel's valence edge less the insulator's, and that for electrons is the insulator's conduction edge less the channel's. By our own rule, the glass's valence edge passes over one filled level for every 20 anions, which in oxides usually puts it 0.2 to 0.7 eV under the highest, and with nitrogen can put it further. Its conduction edge passes over up to as many empty levels that are spread over fewer than ten atoms.", "run_times": ["r²SCAN and HSE06 on the channel's crystal (4 atoms): 11 s on 16 vCPUs (Intel Xeon).", "melt, quench and vibrations of the glass with PET-MAD, 6 runs (125 atoms): 2,132 to 2,856 s each on 4 vCPUs (AMD EPYC).", "r²SCAN relaxation of the glass in the DFT code, 6 runs (125 atoms): 240 to 621 s each on 16 vCPUs (Intel Xeon).", "levels of the glass in the DFT code, once with HSE06 and twice with dielectric-dependent PBE0, 6 runs (125 atoms): 459 to 2,367 s each on 16 vCPUs (Intel Xeon).", "melt and quench of the insulator on the channel with PET-MAD, 10 runs (312 atoms): 1,367 to 1,935 s each on 16 vCPUs (AMD EPYC).", "r²SCAN relaxation of the stack in the DFT code, 10 runs (402 atoms): 409 to 1,261 s each on 16 vCPUs (Intel Xeon)."]}